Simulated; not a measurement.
{"series": "A molecule breaks one of a surface atom's bonds (the etchant: HCl; the proton's relay: none; the surface: Si(100)-(2×1), with one H on each dimer atom; the site: 1; the bond: to *SiH (a dimer bond); the atom's end groups: H; the atom's bonds to the solid: 3)", "what_changes": "the strain, in %", "about": "These values are gathered from the members' own records, and the series may have further members that aren't given here. A pair of members is compared in the methods that have both. The methods disagree on it if two put it in opposite orders, each by more than any stated margin, and it's otherwise too close to tell if one is within that margin. Signs are counted likewise. A percentage is null where the mean size is within the margin. Agreement between methods doesn't show that they're right.", "quantities": [{"quantity": "the barrier from the lowest earlier minimum on the surface to the saddle, in eV", "methods_and_checks": ["Plane-wave PAW DFT on slabs in VASP 6.6.1, with no zero-point terms. A learned potential proposed the structures, r²SCAN+rVV10 converged them, and any other method is a single point on those. Where 17 saddles from the same search were set against experiments, mostly for small molecules on silicon and metals, r²SCAN+rVV10's energy from the gas was off by 0.38 eV on average (70% of their mean size), and too low in 16. Against seven measured activation energies of eliminations from silanes, halodisilanes and germanes in the gas, r²SCAN+rVV10 with zero-point terms was off by 0.18 eV on average (8%), and missed our mark on the changes between like reactions (0.28 eV off, or about 100% of their mean size). On those molecules ωB97M-V (7%) and CCSD(T) (5%) met our marks. The highest step of one atom's removal didn't predict the measured activation energies of eight whole etches of Si and SiO₂, and missed our mark. Three of those, all by halogens or their atoms, had a stage for which no path to a stable product was found, and the other five were off by 0.8 eV on average (about 80%). These checks, and any counts of repeated searches, are from calculations in our DFT code, another code. The quickest 26 of 28 steps that were searched afresh in both codes had the same sort of outcome, though in one a search found only a part of the path. Their r²SCAN+rVV10 barriers and other energies differed by a mean 0.018 eV (under 2%), and by at most 0.05 eV but for two reaction energies (0.13 and 0.28 eV), whose searches probably found different products. The other 2 weren't compared. RPBE has no dispersion term, so can put a state that dispersion binds, as it does a large adsorbed molecule, far too high. The methods' agreement is therefore also counted without it. A value “on a cluster” is a hybrid's on the slab, corrected to the named method on a cluster that is cut from it, and so isn't independent of that hybrid's."], "members": [{"member": "-2", "note": "Its own record lists a doubt.", "r²SCAN+rVV10": 1.35, "CCSD(T) on a cluster": 1.63, "HSE06-D3(BJ)": 1.47, "rev-vdW-DF2": 1.23, "RPBE": 1.55, "ωB97M-V on a cluster": 1.54}, {"member": "2", "note": "Its own record lists a doubt.", "r²SCAN+rVV10": 1.37, "CCSD(T) on a cluster": 1.67, "HSE06-D3(BJ)": 1.51, "rev-vdW-DF2": 1.26, "RPBE": 1.44, "ωB97M-V on a cluster": 1.59}], "agreement": {"margin": 0.03, "all methods but CCSD(T) on a cluster and RPBE and ωB97M-V on a cluster": {"on_each_member's_sign": {"agree": 2, "disagree": 0}, "on_each_pair's_order": {"agree": 0, "disagree": 0, "too_close_to_tell": 1}}, "all methods": {"on_each_member's_sign": {"agree": 2, "disagree": 0}, "on_each_pair's_order": {"agree": 0, "disagree": 1}}, "HSE06-D3(BJ) against r²SCAN+rVV10": {"on_each_member's_sign": {"agree": 2, "disagree": 0}, "on_each_pair's_order": {"agree": 0, "disagree": 0, "too_close_to_tell": 1}, "mean_difference": 0.13, "mean_absolute_difference_as_percent_of_the_mean_size": 9.6, "mean_absolute_difference_in_changes_between_members_as_percent_of_their_mean_size": null}, "rev-vdW-DF2 against r²SCAN+rVV10": {"on_each_member's_sign": {"agree": 2, "disagree": 0}, "on_each_pair's_order": {"agree": 0, "disagree": 0, "too_close_to_tell": 1}, "mean_difference": -0.115, "mean_absolute_difference_as_percent_of_the_mean_size": 8.5, "mean_absolute_difference_in_changes_between_members_as_percent_of_their_mean_size": null}, "CCSD(T) on a cluster against r²SCAN+rVV10": {"on_each_member's_sign": {"agree": 2, "disagree": 0}, "on_each_pair's_order": {"agree": 0, "disagree": 0, "too_close_to_tell": 1}, "mean_difference": 0.29, "mean_absolute_difference_as_percent_of_the_mean_size": 21.3, "mean_absolute_difference_in_changes_between_members_as_percent_of_their_mean_size": null}, "RPBE against r²SCAN+rVV10": {"on_each_member's_sign": {"agree": 2, "disagree": 0}, "on_each_pair's_order": {"agree": 0, "disagree": 0, "too_close_to_tell": 1}, "mean_difference": 0.135, "mean_absolute_difference_as_percent_of_the_mean_size": 9.9, "mean_absolute_difference_in_changes_between_members_as_percent_of_their_mean_size": null}, "ωB97M-V on a cluster against r²SCAN+rVV10": {"on_each_member's_sign": {"agree": 2, "disagree": 0}, "on_each_pair's_order": {"agree": 0, "disagree": 0, "too_close_to_tell": 1}, "mean_difference": 0.205, "mean_absolute_difference_as_percent_of_the_mean_size": 15.1, "mean_absolute_difference_in_changes_between_members_as_percent_of_their_mean_size": null}}}, {"quantity": "the largest rise on the whole way from the reactants to the products, any desorption included, in eV", "methods_and_checks": ["Plane-wave PAW DFT on slabs in VASP 6.6.1, with no zero-point terms. A learned potential proposed the structures, r²SCAN+rVV10 converged them, and any other method is a single point on those. Where 17 saddles from the same search were set against experiments, mostly for small molecules on silicon and metals, r²SCAN+rVV10's energy from the gas was off by 0.38 eV on average (70% of their mean size), and too low in 16. Against seven measured activation energies of eliminations from silanes, halodisilanes and germanes in the gas, r²SCAN+rVV10 with zero-point terms was off by 0.18 eV on average (8%), and missed our mark on the changes between like reactions (0.28 eV off, or about 100% of their mean size). On those molecules ωB97M-V (7%) and CCSD(T) (5%) met our marks. The highest step of one atom's removal didn't predict the measured activation energies of eight whole etches of Si and SiO₂, and missed our mark. Three of those, all by halogens or their atoms, had a stage for which no path to a stable product was found, and the other five were off by 0.8 eV on average (about 80%). These checks, and any counts of repeated searches, are from calculations in our DFT code, another code. The quickest 26 of 28 steps that were searched afresh in both codes had the same sort of outcome, though in one a search found only a part of the path. Their r²SCAN+rVV10 barriers and other energies differed by a mean 0.018 eV (under 2%), and by at most 0.05 eV but for two reaction energies (0.13 and 0.28 eV), whose searches probably found different products. The other 2 weren't compared. RPBE has no dispersion term, so can put a state that dispersion binds, as it does a large adsorbed molecule, far too high. The methods' agreement is therefore also counted without it. A value “on a cluster” is a hybrid's on the slab, corrected to the named method on a cluster that is cut from it, and so isn't independent of that hybrid's."], "members": [{"member": "-2", "note": "Its own record lists a doubt.", "r²SCAN+rVV10": 1.35, "CCSD(T) on a cluster": 1.63, "HSE06-D3(BJ)": 1.47, "rev-vdW-DF2": 1.23, "RPBE": 1.62, "ωB97M-V on a cluster": 1.54}, {"member": "2", "note": "Its own record lists a doubt.", "r²SCAN+rVV10": 1.37, "CCSD(T) on a cluster": 1.67, "HSE06-D3(BJ)": 1.51, "rev-vdW-DF2": 1.26, "RPBE": 1.6, "ωB97M-V on a cluster": 1.59}], "agreement": {"margin": 0.03, "all methods but CCSD(T) on a cluster and RPBE and ωB97M-V on a cluster": {"on_each_member's_sign": {"agree": 2, "disagree": 0}, "on_each_pair's_order": {"agree": 0, "disagree": 0, "too_close_to_tell": 1}}, "all methods": {"on_each_member's_sign": {"agree": 2, "disagree": 0}, "on_each_pair's_order": {"agree": 0, "disagree": 0, "too_close_to_tell": 1}}, "HSE06-D3(BJ) against r²SCAN+rVV10": {"on_each_member's_sign": {"agree": 2, "disagree": 0}, "on_each_pair's_order": {"agree": 0, "disagree": 0, "too_close_to_tell": 1}, "mean_difference": 0.13, "mean_absolute_difference_as_percent_of_the_mean_size": 9.6, "mean_absolute_difference_in_changes_between_members_as_percent_of_their_mean_size": null}, "rev-vdW-DF2 against r²SCAN+rVV10": {"on_each_member's_sign": {"agree": 2, "disagree": 0}, "on_each_pair's_order": {"agree": 0, "disagree": 0, "too_close_to_tell": 1}, "mean_difference": -0.115, "mean_absolute_difference_as_percent_of_the_mean_size": 8.5, "mean_absolute_difference_in_changes_between_members_as_percent_of_their_mean_size": null}, "CCSD(T) on a cluster against r²SCAN+rVV10": {"on_each_member's_sign": {"agree": 2, "disagree": 0}, "on_each_pair's_order": {"agree": 0, "disagree": 0, "too_close_to_tell": 1}, "mean_difference": 0.29, "mean_absolute_difference_as_percent_of_the_mean_size": 21.3, "mean_absolute_difference_in_changes_between_members_as_percent_of_their_mean_size": null}, "RPBE against r²SCAN+rVV10": {"on_each_member's_sign": {"agree": 2, "disagree": 0}, "on_each_pair's_order": {"agree": 0, "disagree": 0, "too_close_to_tell": 1}, "mean_difference": 0.25, "mean_absolute_difference_as_percent_of_the_mean_size": 18.4, "mean_absolute_difference_in_changes_between_members_as_percent_of_their_mean_size": null}, "ωB97M-V on a cluster against r²SCAN+rVV10": {"on_each_member's_sign": {"agree": 2, "disagree": 0}, "on_each_pair's_order": {"agree": 0, "disagree": 0, "too_close_to_tell": 1}, "mean_difference": 0.205, "mean_absolute_difference_as_percent_of_the_mean_size": 15.1, "mean_absolute_difference_in_changes_between_members_as_percent_of_their_mean_size": null}}}, {"quantity": "the saddle's energy from the gas, in eV", "methods_and_checks": ["Plane-wave PAW DFT on slabs in VASP 6.6.1, with no zero-point terms. A learned potential proposed the structures, r²SCAN+rVV10 converged them, and any other method is a single point on those. Where 17 saddles from the same search were set against experiments, mostly for small molecules on silicon and metals, r²SCAN+rVV10's energy from the gas was off by 0.38 eV on average (70% of their mean size), and too low in 16. Against seven measured activation energies of eliminations from silanes, halodisilanes and germanes in the gas, r²SCAN+rVV10 with zero-point terms was off by 0.18 eV on average (8%), and missed our mark on the changes between like reactions (0.28 eV off, or about 100% of their mean size). On those molecules ωB97M-V (7%) and CCSD(T) (5%) met our marks. The highest step of one atom's removal didn't predict the measured activation energies of eight whole etches of Si and SiO₂, and missed our mark. Three of those, all by halogens or their atoms, had a stage for which no path to a stable product was found, and the other five were off by 0.8 eV on average (about 80%). These checks, and any counts of repeated searches, are from calculations in our DFT code, another code. The quickest 26 of 28 steps that were searched afresh in both codes had the same sort of outcome, though in one a search found only a part of the path. Their r²SCAN+rVV10 barriers and other energies differed by a mean 0.018 eV (under 2%), and by at most 0.05 eV but for two reaction energies (0.13 and 0.28 eV), whose searches probably found different products. The other 2 weren't compared. RPBE has no dispersion term, so can put a state that dispersion binds, as it does a large adsorbed molecule, far too high. The methods' agreement is therefore also counted without it. A value “on a cluster” is a hybrid's on the slab, corrected to the named method on a cluster that is cut from it, and so isn't independent of that hybrid's."], "members": [{"member": "-2", "note": "Its own record lists a doubt.", "r²SCAN+rVV10": 1.2, "CCSD(T) on a cluster": 1.48, "HSE06-D3(BJ)": 1.29, "rev-vdW-DF2": 1.08, "RPBE": 1.62, "ωB97M-V on a cluster": 1.4}, {"member": "2", "note": "Its own record lists a doubt.", "r²SCAN+rVV10": 1.17, "CCSD(T) on a cluster": 1.46, "HSE06-D3(BJ)": 1.27, "rev-vdW-DF2": 1.05, "RPBE": 1.6, "ωB97M-V on a cluster": 1.38}], "agreement": {"margin": 0.03, "all methods but CCSD(T) on a cluster and RPBE and ωB97M-V on a cluster": {"on_each_member's_sign": {"agree": 2, "disagree": 0}, "on_each_pair's_order": {"agree": 0, "disagree": 0, "too_close_to_tell": 1}}, "all methods": {"on_each_member's_sign": {"agree": 2, "disagree": 0}, "on_each_pair's_order": {"agree": 0, "disagree": 0, "too_close_to_tell": 1}}, "HSE06-D3(BJ) against r²SCAN+rVV10": {"on_each_member's_sign": {"agree": 2, "disagree": 0}, "on_each_pair's_order": {"agree": 0, "disagree": 0, "too_close_to_tell": 1}, "mean_difference": 0.095, "mean_absolute_difference_as_percent_of_the_mean_size": 8.0, "mean_absolute_difference_in_changes_between_members_as_percent_of_their_mean_size": 33.3}, "rev-vdW-DF2 against r²SCAN+rVV10": {"on_each_member's_sign": {"agree": 2, "disagree": 0}, "on_each_pair's_order": {"agree": 0, "disagree": 0, "too_close_to_tell": 1}, "mean_difference": -0.12, "mean_absolute_difference_as_percent_of_the_mean_size": 10.1, "mean_absolute_difference_in_changes_between_members_as_percent_of_their_mean_size": 0.0}, "CCSD(T) on a cluster against r²SCAN+rVV10": {"on_each_member's_sign": {"agree": 2, "disagree": 0}, "on_each_pair's_order": {"agree": 0, "disagree": 0, "too_close_to_tell": 1}, "mean_difference": 0.285, "mean_absolute_difference_as_percent_of_the_mean_size": 24.1, "mean_absolute_difference_in_changes_between_members_as_percent_of_their_mean_size": 33.3}, "RPBE against r²SCAN+rVV10": {"on_each_member's_sign": {"agree": 2, "disagree": 0}, "on_each_pair's_order": {"agree": 0, "disagree": 0, "too_close_to_tell": 1}, "mean_difference": 0.425, "mean_absolute_difference_as_percent_of_the_mean_size": 35.9, "mean_absolute_difference_in_changes_between_members_as_percent_of_their_mean_size": 33.3}, "ωB97M-V on a cluster against r²SCAN+rVV10": {"on_each_member's_sign": {"agree": 2, "disagree": 0}, "on_each_pair's_order": {"agree": 0, "disagree": 0, "too_close_to_tell": 1}, "mean_difference": 0.205, "mean_absolute_difference_as_percent_of_the_mean_size": 17.3, "mean_absolute_difference_in_changes_between_members_as_percent_of_their_mean_size": 33.3}}}, {"quantity": "the adsorption energy, in eV", "methods_and_checks": ["Plane-wave PAW DFT on slabs in VASP 6.6.1, with no zero-point terms. A learned potential proposed the structures, r²SCAN+rVV10 converged them, and any other method is a single point on those. Where 17 saddles from the same search were set against experiments, mostly for small molecules on silicon and metals, r²SCAN+rVV10's energy from the gas was off by 0.38 eV on average (70% of their mean size), and too low in 16. Against seven measured activation energies of eliminations from silanes, halodisilanes and germanes in the gas, r²SCAN+rVV10 with zero-point terms was off by 0.18 eV on average (8%), and missed our mark on the changes between like reactions (0.28 eV off, or about 100% of their mean size). On those molecules ωB97M-V (7%) and CCSD(T) (5%) met our marks. The highest step of one atom's removal didn't predict the measured activation energies of eight whole etches of Si and SiO₂, and missed our mark. Three of those, all by halogens or their atoms, had a stage for which no path to a stable product was found, and the other five were off by 0.8 eV on average (about 80%). These checks, and any counts of repeated searches, are from calculations in our DFT code, another code. The quickest 26 of 28 steps that were searched afresh in both codes had the same sort of outcome, though in one a search found only a part of the path. Their r²SCAN+rVV10 barriers and other energies differed by a mean 0.018 eV (under 2%), and by at most 0.05 eV but for two reaction energies (0.13 and 0.28 eV), whose searches probably found different products. The other 2 weren't compared. RPBE has no dispersion term, so can put a state that dispersion binds, as it does a large adsorbed molecule, far too high. The methods' agreement is therefore also counted without it. A value “on a cluster” is a hybrid's on the slab, corrected to the named method on a cluster that is cut from it, and so isn't independent of that hybrid's."], "members": [{"member": "-2", "note": "Its own record lists a doubt.", "r²SCAN+rVV10": -0.15, "CCSD(T) on a cluster": -0.15, "HSE06-D3(BJ)": -0.18, "rev-vdW-DF2": -0.15, "RPBE": 0.07, "ωB97M-V on a cluster": -0.15}, {"member": "2", "note": "Its own record lists a doubt.", "r²SCAN+rVV10": -0.2, "CCSD(T) on a cluster": -0.2, "HSE06-D3(BJ)": -0.24, "rev-vdW-DF2": -0.21, "RPBE": 0.15, "ωB97M-V on a cluster": -0.21}], "agreement": {"margin": 0.03, "all methods but CCSD(T) on a cluster and RPBE and ωB97M-V on a cluster": {"on_each_member's_sign": {"agree": 2, "disagree": 0}, "on_each_pair's_order": {"agree": 1, "disagree": 0}}, "all methods": {"on_each_member's_sign": {"agree": 0, "disagree": 2}, "on_each_pair's_order": {"agree": 0, "disagree": 1}}, "HSE06-D3(BJ) against r²SCAN+rVV10": {"on_each_member's_sign": {"agree": 2, "disagree": 0}, "on_each_pair's_order": {"agree": 1, "disagree": 0}, "mean_difference": -0.035, "mean_absolute_difference_as_percent_of_the_mean_size": 20.0, "mean_absolute_difference_in_changes_between_members_as_percent_of_their_mean_size": 20.0}, "rev-vdW-DF2 against r²SCAN+rVV10": {"on_each_member's_sign": {"agree": 2, "disagree": 0}, "on_each_pair's_order": {"agree": 1, "disagree": 0}, "mean_difference": -0.005, "mean_absolute_difference_as_percent_of_the_mean_size": 2.9, "mean_absolute_difference_in_changes_between_members_as_percent_of_their_mean_size": 20.0}, "CCSD(T) on a cluster against r²SCAN+rVV10": {"on_each_member's_sign": {"agree": 2, "disagree": 0}, "on_each_pair's_order": {"agree": 1, "disagree": 0}, "mean_difference": 0.0, "mean_absolute_difference_as_percent_of_the_mean_size": 0.0, "mean_absolute_difference_in_changes_between_members_as_percent_of_their_mean_size": 0.0}, "RPBE against r²SCAN+rVV10": {"on_each_member's_sign": {"agree": 0, "disagree": 2}, "on_each_pair's_order": {"agree": 0, "disagree": 1}, "mean_difference": 0.285, "mean_absolute_difference_as_percent_of_the_mean_size": 162.9, "mean_absolute_difference_in_changes_between_members_as_percent_of_their_mean_size": 260.0}, "ωB97M-V on a cluster against r²SCAN+rVV10": {"on_each_member's_sign": {"agree": 2, "disagree": 0}, "on_each_pair's_order": {"agree": 1, "disagree": 0}, "mean_difference": -0.005, "mean_absolute_difference_as_percent_of_the_mean_size": 2.9, "mean_absolute_difference_in_changes_between_members_as_percent_of_their_mean_size": 20.0}}}, {"quantity": "the reaction energy, in eV", "methods_and_checks": ["Plane-wave PAW DFT on slabs in VASP 6.6.1, with no zero-point terms. A learned potential proposed the structures, r²SCAN+rVV10 converged them, and any other method is a single point on those. Where 17 saddles from the same search were set against experiments, mostly for small molecules on silicon and metals, r²SCAN+rVV10's energy from the gas was off by 0.38 eV on average (70% of their mean size), and too low in 16. Against seven measured activation energies of eliminations from silanes, halodisilanes and germanes in the gas, r²SCAN+rVV10 with zero-point terms was off by 0.18 eV on average (8%), and missed our mark on the changes between like reactions (0.28 eV off, or about 100% of their mean size). On those molecules ωB97M-V (7%) and CCSD(T) (5%) met our marks. The highest step of one atom's removal didn't predict the measured activation energies of eight whole etches of Si and SiO₂, and missed our mark. Three of those, all by halogens or their atoms, had a stage for which no path to a stable product was found, and the other five were off by 0.8 eV on average (about 80%). These checks, and any counts of repeated searches, are from calculations in our DFT code, another code. The quickest 26 of 28 steps that were searched afresh in both codes had the same sort of outcome, though in one a search found only a part of the path. Their r²SCAN+rVV10 barriers and other energies differed by a mean 0.018 eV (under 2%), and by at most 0.05 eV but for two reaction energies (0.13 and 0.28 eV), whose searches probably found different products. The other 2 weren't compared. RPBE has no dispersion term, so can put a state that dispersion binds, as it does a large adsorbed molecule, far too high. The methods' agreement is therefore also counted without it. A value “on a cluster” is a hybrid's on the slab, corrected to the named method on a cluster that is cut from it, and so isn't independent of that hybrid's."], "members": [{"member": "-2", "note": "Its own record lists a doubt.", "r²SCAN+rVV10": -0.89, "CCSD(T) on a cluster": -0.9, "HSE06-D3(BJ)": -0.88, "rev-vdW-DF2": -0.85, "RPBE": -0.35, "ωB97M-V on a cluster": -0.97}, {"member": "2", "note": "Its own record lists a doubt.", "r²SCAN+rVV10": -1.0, "CCSD(T) on a cluster": -0.99, "HSE06-D3(BJ)": -0.97, "rev-vdW-DF2": -0.94, "RPBE": -0.49, "ωB97M-V on a cluster": -1.06}], "agreement": {"margin": 0.03, "all methods but CCSD(T) on a cluster and RPBE and ωB97M-V on a cluster": {"on_each_member's_sign": {"agree": 2, "disagree": 0}, "on_each_pair's_order": {"agree": 1, "disagree": 0}}, "all methods": {"on_each_member's_sign": {"agree": 2, "disagree": 0}, "on_each_pair's_order": {"agree": 1, "disagree": 0}}, "HSE06-D3(BJ) against r²SCAN+rVV10": {"on_each_member's_sign": {"agree": 2, "disagree": 0}, "on_each_pair's_order": {"agree": 1, "disagree": 0}, "mean_difference": 0.02, "mean_absolute_difference_as_percent_of_the_mean_size": 2.1, "mean_absolute_difference_in_changes_between_members_as_percent_of_their_mean_size": 18.2}, "rev-vdW-DF2 against r²SCAN+rVV10": {"on_each_member's_sign": {"agree": 2, "disagree": 0}, "on_each_pair's_order": {"agree": 1, "disagree": 0}, "mean_difference": 0.05, "mean_absolute_difference_as_percent_of_the_mean_size": 5.3, "mean_absolute_difference_in_changes_between_members_as_percent_of_their_mean_size": 18.2}, "CCSD(T) on a cluster against r²SCAN+rVV10": {"on_each_member's_sign": {"agree": 2, "disagree": 0}, "on_each_pair's_order": {"agree": 1, "disagree": 0}, "mean_difference": 0.0, "mean_absolute_difference_as_percent_of_the_mean_size": 1.1, "mean_absolute_difference_in_changes_between_members_as_percent_of_their_mean_size": 18.2}, "RPBE against r²SCAN+rVV10": {"on_each_member's_sign": {"agree": 2, "disagree": 0}, "on_each_pair's_order": {"agree": 1, "disagree": 0}, "mean_difference": 0.525, "mean_absolute_difference_as_percent_of_the_mean_size": 55.6, "mean_absolute_difference_in_changes_between_members_as_percent_of_their_mean_size": 27.3}, "ωB97M-V on a cluster against r²SCAN+rVV10": {"on_each_member's_sign": {"agree": 2, "disagree": 0}, "on_each_pair's_order": {"agree": 1, "disagree": 0}, "mean_difference": -0.07, "mean_absolute_difference_as_percent_of_the_mean_size": 7.4, "mean_absolute_difference_in_changes_between_members_as_percent_of_their_mean_size": 18.2}}}]}